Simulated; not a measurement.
{"formula": "MgHf2Ni9", "space_group": "P4/mmm", "property": "magnetic moments under pressure", "method": {"name": "r²SCAN, from cells of slightly less and more volume with the shape and atoms relaxed, at 0 K", "program": "dft", "known_error": "In our tests of r²SCAN on three strongly magnetic metals, the net moment's fall with pressure was within 12% of the measured one in two of them, but three times too small in YFe₂, and in 29 crystals whose d ln m/d ln V was 1 or more, another meta-GGA found no magnetic order in half, and typically differed by a factor of two in the rest."}, "notes": ["The values leave out spin–orbit coupling.", "The remaining notes are on the crystal's structure and ground state.", "r²SCAN can give a metal moments that are too large, or that the real one lacks, and can choose the wrong order."], "values": {"log_moment_slope_with_log_volume": 1.06, "hydrostatic_bulk_modulus_GPa": 180}, "structure": {"cell": {"a": 3.673, "c": 10.934}, "sites": [["Mg", "1a", 0, 0, 0], ["Hf", "2g", 0, 0, 0.3282], ["Ni", "1c", 0.5, 0.5, 0], ["Ni", "2e", 0, 0.5, 0.5], ["Ni", "2h", 0.5, 0.5, 0.332], ["Ni", "4i", 0, 0.5, 0.1612]], "relaxed_in": "r²SCAN", "starting_structure": "a calculated one from the Alexandria database"}, "ground_state": {"method": "r²SCAN", "program": "dft", "energy_above_hull_meV_per_atom": 38, "magnetic_order": "ferromagnetic"}, "notes_on_the_results": {"notes": ["With 2% less and more volume (steps of 0.02 in ln V), and the shape and atoms relaxed, in the same magnetic order, the pressure changes by +3.77 and −3.44 GPa, which is a bulk modulus of 180 GPa. Each 1% of volume changes a by 0.33% and c by 0.34%.", "The integral of the spin density's size, which is 0.19 μB per atom, changes by −2.11% when squeezed and by +2.13% when stretched, so d ln m/d ln V is 1.06. The net moment changes by −0.004 and +0.003 μB per formula unit."]}, "run_times": {"this_property": ["r²SCAN relaxation in a fixed cell, 5 runs (12 atoms, 588 k-points, spin-polarised): from 21 s (3 steps) to 65 s (2 steps) on 16 vCPUs, summing to 3.8 min."]}}